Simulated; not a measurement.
{"material": "amorphous SiO₂/largely crystalline HfO₂ with an oxide layer of 50% Ge and 50% La", "family": "dipole layers between amorphous silica and largely crystalline hafnia", "design": {"dopant": "Ge", "codopant": "La", "share": 50}, "added_cations_1e14_per_cm2": {"Ge": 3.63, "La": 3.63}, "method": "Learned potentials made this structure. NEP89 quenched the two films, and PET-MAD relaxed them, and then, with every mass set to 25 u, melted the middle of the stack at 5000 K, held it at 3200 K for 4.5 ps, cooled it to 1400 K in 9 ps and then to 100 K, and relaxed it. r²SCAN at 500 eV (PAW, Γ point, dipole correction) then relaxed it for up to 12 steps, towards 0.12 eV/Å. Atoms tagged 0 stayed where the potentials put them, and those tagged 2 moved as one body. The undoped stacks' and crystalline oxides' values were calculated beforehand in the DFT code, with the same PAW files. A threshold shift is the vacuum step of a blank, which is the same stack with a layer of HfO₂, less this stack's.", "check_against_measurements": "This method missed its check: for six elements, differences between mean shifts were 0.32 V off, where 0.25 was allowed and predicting no change gives 0.44. That supports a large change's direction, and not its size. The other quantities are unchecked. No measured shift was compared for Ge.", "limits": "There is no silicon channel, gate metal or fixed charge, and the layer was put at the interface by hand. The potentials have no explicit long-range electrostatics. PET-MAD's energies favour large dipoles more than r²SCAN's do, so it probably exaggerates differences between layers. The slab's free faces can set its gap. The melt's height is fixed by an assumed volume for each oxide, which the added thickness mostly repeats.", "note": "This is one small glass. Its step scatters from glass to glass by 0.6 to 1.2 V, depending on the layer, so only the mean of many is a prediction. A state's shares are as the DFT code divides it among the atoms, and another division would give other shares.", "zero_of_the_shifts": "The blank only adds HfO₂ to HfO₂, which should shift nothing, yet its vacuum step lies 0.26 ± 0.05 V from that of the stack with no layer, for an unknown cause. So the zero of these shifts is unsure by about that much, and those from the blank were mostly more negative than the measured ones.", "threshold_shift_of_all_cells_V": {"mean": -0.325, "standard_error": 0.071, "cells": 128, "mean_from_the_stack_with_no_layer": -0.06}, "r2SCAN": {"vacuum_step_hafnia_less_silica_eV": -1.524, "slab_gap_eV": 3.689, "highest_filled_state_shares": {"Si": 0.02, "O": 0.94, "Hf": 0.01, "La": 0.03, "Ge": 0.0}, "lowest_empty_state_shares": {"Si": 0.01, "O": 0.48, "Hf": 0.19, "La": 0.04, "Ge": 0.29}, "threshold_shift_V": -0.878, "largest_force_left_eV_per_angstrom": 0.113, "dopants": {"Ge": {"effective_coordination_number": 4.17, "oxygen_bond_angstrom": 1.776, "share_of_its_oxygens_on_Si": 0.38, "share_of_its_oxygens_on_Hf": 0.62}, "La": {"effective_coordination_number": 4.44, "oxygen_bond_angstrom": 2.379, "share_of_its_oxygens_on_Si": 0.55, "share_of_its_oxygens_on_Hf": 0.45}}, "Si_O_Si_bridges": 39, "oxygens_on_one_Si": 18, "O_O_bonds": 0}, "structure_from_the_learned_potentials": {"cell_angstrom": [10.5, 10.5, 29.0], "elements": "Si O O O O O Si Si Si O O Si O O O O Si O Si O O Si Si O O O Si O O Si O O Si Si O Si O Si O O Si Si Si O O O O O Si O O O O O O O O O Si O O O Si O Si O Si O O O Si O Hf Hf Hf O O O O O O O O O O O O Hf Hf Hf O O Hf Hf Hf O Hf Hf O Hf Hf O O O O O Hf O O O Hf Hf O Hf O O O Hf O Hf O O O O O O O O Hf O O O O O O Hf Hf Hf O Hf O O O O O O O O O La O O O La Ge La O Ge O La O O Ge O O Ge", "tags": "1110001011101001010110000001010001111000110010010101001010110110100101012222112221122111111211222121212111221111211122122111122222122121222111221111111111111111111111", "positions_angstrom": [[10.107, 5.373, 12.968], [8.967, 5.359, 9.797], [4.781, 9.997, 10.067], [1.648, 9.165, 5.54], [3.771, 7.743, 5.162], [7.476, 1.032, 5.803], [4.805, 2.302, 12.887], [8.667, 5.42, 8.216], [7.825, 5.296, 10.946], [1.781, 2.264, 11.19], [5.47, 5.982, 13.759], [5.131, 8.196, 5.949], [0.861, 0.138, 12.559], [7.151, 5.95, 8.096], [3.136, 3.356, 7.106], [4.706, 0.662, 12.698], [9.757, 3.975, 6.194], [8.551, 5.214, 12.371], [4.71, 3.02, 7.078], [4.822, 2.849, 11.348], [1.653, 4.188, 9.393], [0.182, 9.459, 6.156], [2.316, 7.725, 5.858], [6.136, 0.165, 7.825], [9.752, 8.157, 5.819], [8.655, 4.036, 7.382], [6.038, 0.501, 6.266], [2.263, 10.274, 10.302], [9.465, 2.635, 5.389], [1.663, 3.893, 11.052], [4.958, 1.707, 6.14], [1.26, 6.576, 5.439], [10.224, 6.617, 6.004], [3.448, 9.246, 10.628], [3.5, 2.961, 13.635], [5.851, 2.809, 10.098], [6.091, 2.565, 13.802], [5.891, 5.716, 7.108], [1.317, 1.88, 8.407], [0.708, 3.971, 6.911], [6.205, 10.463, 9.447], [3.265, 3.055, 15.253], [0.189, 0.71, 8.566], [9.818, 6.382, 7.575], [5.759, 8.666, 12.35], [0.458, 9.828, 7.732], [9.933, 0.17, 5.44], [6.652, 1.395, 10.1], [9.016, 1.282, 6.157], [2.868, 4.832, 11.528], [6.062, 6.858, 5.933], [10.401, 0.598, 10.138], [9.345, 1.273, 7.777], [4.539, 5.926, 7.999], [3.566, 7.753, 9.808], [2.402, 7.455, 7.469], [7.729, 7.175, 14.818], [9.585, 5.311, 5.266], [1.205, 0.746, 11.138], [6.927, 6.707, 10.998], [4.741, 8.423, 7.52], [3.201, 8.602, 12.091], [6.344, 6.21, 15.056], [5.104, 2.772, 8.622], [5.348, 9.864, 13.398], [5.697, 9.625, 5.443], [1.774, 3.389, 7.976], [0.386, 4.269, 12.018], [5.662, 4.224, 6.508], [6.783, 4.128, 10.437], [3.788, 7.325, 8.276], [7.297, 9.344, 9.997], [4.457, 4.414, 23.398], [7.957, 9.666, 23.416], [6.207, 1.749, 22.301], [7.957, 0.634, 22.024], [6.364, 7.028, 20.152], [7.521, 9.239, 16.336], [6.208, 8.372, 23.785], [4.458, 3.16, 21.813], [7.96, 8.415, 21.831], [7.451, 6.647, 17.699], [4.405, 9.442, 14.613], [6.205, 5.561, 23.831], [6.204, 0.315, 23.837], [8.519, 8.686, 12.672], [6.386, 1.573, 20.092], [0.72, 7.23, 18.937], [4.403, 6.962, 19.765], [3.497, 6.317, 16.802], [4.29, 8.017, 18.156], [4.457, 0.633, 22.016], [7.952, 5.897, 19.42], [8.923, 5.717, 16.238], [4.456, 9.668, 23.413], [0.956, 0.634, 22.017], [0.957, 4.415, 23.403], [9.314, 2.448, 17.917], [4.459, 8.413, 21.83], [6.358, 8.457, 17.764], [7.955, 4.413, 23.402], [9.76, 6.567, 20.094], [2.707, 0.318, 23.834], [8.198, 8.766, 18.845], [4.553, 2.577, 18.623], [1.773, 5.855, 17.893], [2.708, 7.003, 22.31], [9.703, 3.122, 23.776], [7.218, 2.843, 17.67], [5.182, 10.356, 17.258], [3.36, 9.876, 16.258], [1.053, 0.665, 19.348], [9.71, 8.374, 23.787], [7.84, 10.426, 19.907], [2.739, 1.482, 20.186], [2.456, 6.95, 20.194], [7.957, 5.889, 22.018], [9.706, 1.752, 22.305], [10.008, 7.384, 17.189], [9.708, 7.005, 22.311], [2.709, 5.562, 23.831], [2.748, 10.486, 18.194], [9.624, 1.169, 20.106], [0.405, 9.214, 18.943], [0.763, 2.644, 18.668], [2.708, 3.122, 23.769], [0.952, 3.161, 21.819], [9.708, 0.317, 23.838], [2.707, 1.751, 22.3], [7.956, 3.162, 21.816], [0.21, 0.625, 17.377], [9.707, 5.562, 23.831], [0.958, 5.886, 22.017], [2.603, 8.01, 16.061], [0.957, 8.412, 21.829], [9.434, 9.382, 17.259], [0.957, 9.668, 23.412], [6.208, 7.004, 22.31], [6.206, 3.12, 23.77], [4.459, 0.563, 19.115], [8.266, 0.618, 18.052], [6.688, 4.441, 19.854], [4.458, 5.887, 22.012], [2.707, 8.374, 23.783], [4.08, 1.791, 15.881], [5.425, 7.014, 16.175], [1.705, 0.138, 15.291], [5.921, 9.681, 19.561], [3.58, 4.556, 15.842], [1.166, 8.717, 13.614], [9.934, 5.17, 14.609], [9.565, 2.225, 15.914], [6.836, 10.212, 14.078], [2.509, 3.932, 19.366], [7.287, 8.4, 11.477], [6.444, 1.586, 15.766], [7.161, 4.943, 15.652], [6.19, 3.046, 19.048], [4.248, 5.398, 18.615], [4.325, 6.357, 11.914], [0.313, 6.806, 12.798], [9.652, 9.382, 15.114], [8.064, 8.919, 14.469], [1.671, 2.881, 15.659], [9.153, 4.581, 17.954], [0.692, 1.465, 15.818]]}, "structure_after_r2SCAN": {"cell_angstrom": [10.5, 10.5, 29.0], "elements": "Si O O O O O Si Si Si O O Si O O O O Si O Si O O Si Si O O O Si O O Si O O Si Si O Si O Si O O Si Si Si O O O O O Si O O O O O O O O O Si O O O Si O Si O Si O O O Si O Hf Hf Hf O O O O O O O O O O O O Hf Hf Hf O O Hf Hf Hf O Hf Hf O Hf Hf O O O O O Hf O O O Hf Hf O Hf O O O Hf O Hf O O O O O O O O Hf O O O O O O Hf Hf Hf O Hf O O O O O O O O O La O O O La Ge La O Ge O La O O Ge O O Ge", "tags": "1110001011101001010110000001010001111000110010010101001010110110100101012222112221122111111211222121212111221111211122122111122222122121222111221111111111111111111111", "positions_angstrom": [[10.154, 5.131, 12.887], [9.019, 5.273, 9.774], [4.817, 9.908, 10.034], [1.648, 9.165, 5.54], [3.771, 7.743, 5.162], [7.476, 1.032, 5.803], [4.855, 2.064, 12.786], [8.667, 5.42, 8.216], [7.881, 5.136, 10.916], [1.895, 2.147, 11.115], [5.602, 5.635, 13.564], [5.131, 8.196, 5.949], [0.889, 0.085, 12.565], [7.151, 5.95, 8.096], [3.136, 3.356, 7.106], [4.832, 0.424, 12.583], [9.757, 3.975, 6.194], [8.583, 4.994, 12.338], [4.71, 3.02, 7.078], [4.851, 2.689, 11.285], [1.733, 4.17, 9.397], [0.182, 9.459, 6.156], [2.316, 7.725, 5.858], [6.136, 0.165, 7.825], [9.752, 8.157, 5.819], [8.655, 4.036, 7.382], [6.038, 0.501, 6.266], [2.284, 10.152, 10.327], [9.465, 2.635, 5.389], [1.738, 3.769, 11.026], [4.958, 1.707, 6.14], [1.26, 6.576, 5.439], [10.224, 6.617, 6.004], [3.501, 9.167, 10.637], [3.503, 2.599, 13.515], [5.893, 2.697, 10.056], [6.124, 2.356, 13.707], [5.891, 5.716, 7.108], [1.317, 1.88, 8.407], [0.708, 3.971, 6.911], [6.24, 10.372, 9.415], [3.33, 2.672, 15.13], [0.189, 0.71, 8.566], [9.818, 6.382, 7.575], [5.863, 8.457, 12.195], [0.458, 9.828, 7.732], [9.933, 0.17, 5.44], [6.702, 1.292, 10.071], [9.016, 1.282, 6.157], [2.906, 4.697, 11.602], [6.062, 6.858, 5.933], [10.436, 0.553, 10.136], [9.345, 1.273, 7.777], [4.539, 5.926, 7.999], [3.572, 7.693, 9.808], [2.402, 7.455, 7.469], [7.868, 6.844, 14.585], [9.585, 5.311, 5.266], [1.244, 0.664, 11.136], [7.0, 6.546, 10.904], [4.741, 8.423, 7.52], [3.298, 8.483, 12.086], [6.514, 5.86, 14.837], [5.104, 2.772, 8.622], [5.496, 9.633, 13.27], [5.697, 9.625, 5.443], [1.774, 3.389, 7.976], [0.401, 4.056, 11.91], [5.662, 4.224, 6.508], [6.829, 3.998, 10.399], [3.788, 7.325, 8.276], [7.335, 9.22, 9.872], [4.611, 3.934, 23.167], [8.111, 9.186, 23.185], [6.36, 1.269, 22.07], [8.111, 0.154, 21.792], [6.499, 6.592, 19.934], [7.649, 8.852, 16.136], [6.362, 7.892, 23.554], [4.612, 2.681, 21.582], [8.114, 7.936, 21.599], [7.602, 6.222, 17.519], [4.62, 9.146, 14.495], [6.358, 5.081, 23.599], [6.357, -0.165, 23.606], [8.642, 8.459, 12.497], [6.52, 1.136, 19.876], [0.86, 6.836, 18.729], [4.542, 6.633, 19.536], [3.627, 5.957, 16.578], [4.408, 7.651, 17.913], [4.611, 0.153, 21.785], [8.092, 5.455, 19.237], [9.066, 5.322, 16.118], [4.61, 9.188, 23.182], [1.11, 0.155, 21.785], [1.11, 3.935, 23.172], [9.464, 2.023, 17.772], [4.613, 7.933, 21.598], [6.503, 8.026, 17.528], [8.109, 3.933, 23.17], [9.909, 6.146, 19.882], [2.86, -0.162, 23.603], [8.327, 8.343, 18.621], [4.703, 2.183, 18.413], [1.911, 5.485, 17.658], [2.862, 6.524, 22.079], [9.857, 2.642, 23.545], [7.39, 2.456, 17.53], [5.326, 10.008, 17.084], [3.498, 9.52, 16.088], [1.215, 0.258, 19.145], [9.864, 7.894, 23.555], [7.968, 9.985, 19.682], [2.904, 1.058, 19.975], [2.597, 6.497, 19.976], [8.111, 5.409, 21.787], [9.86, 1.272, 22.074], [10.146, 6.997, 16.996], [9.862, 6.525, 22.08], [2.862, 5.082, 23.6], [2.886, 10.044, 18.028], [9.759, 0.755, 19.877], [0.543, 8.815, 18.738], [0.923, 2.239, 18.493], [2.862, 2.642, 23.537], [1.106, 2.682, 21.588], [9.862, -0.163, 23.606], [2.861, 1.271, 22.068], [8.11, 2.682, 21.585], [0.338, 0.246, 17.194], [9.86, 5.082, 23.6], [1.112, 5.406, 21.786], [2.757, 7.64, 15.802], [1.111, 7.932, 21.598], [9.576, 8.995, 17.062], [1.11, 9.189, 23.181], [6.361, 6.524, 22.078], [6.359, 2.64, 23.539], [4.617, 0.153, 18.912], [8.393, 0.203, 17.851], [6.802, 4.024, 19.714], [4.612, 5.407, 21.781], [2.861, 7.894, 23.552], [4.144, 1.396, 15.733], [5.594, 6.64, 15.976], [1.828, -0.239, 15.152], [6.046, 9.235, 19.364], [3.707, 4.154, 15.71], [1.216, 8.508, 13.422], [10.08, 4.818, 14.5], [9.649, 1.825, 15.751], [7.002, 9.968, 13.909], [2.677, 3.546, 19.12], [7.388, 8.232, 11.322], [6.556, 1.309, 15.603], [7.316, 4.59, 15.444], [6.326, 2.644, 18.88], [4.4, 5.056, 18.396], [4.428, 6.194, 11.802], [0.332, 6.572, 12.728], [9.77, 9.064, 14.943], [8.176, 8.607, 14.294], [1.744, 2.516, 15.549], [9.302, 4.176, 17.818], [0.776, 1.084, 15.612]]}, "run_times": ["melt and quench of 2 cells with the learned potential PET-MAD, 64 runs (166 atoms): 2,904 to 7,029 s each on 4 vCPUs (AMD EPYC, Intel Xeon).", "r²SCAN relaxation, 128 runs (166 atoms): 100 to 1,535 s each on 16 vCPUs (AMD EPYC, Intel Xeon).", "HSE06 single point, 4 runs (166 atoms): 404 to 807 s each on 16 vCPUs (AMD EPYC, Intel Xeon)."]}